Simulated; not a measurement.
{"formula": "Rb2(H6TeO6)(SO4)", "space_group": "P2_1/c", "property": "effective masses", "method": {"name": "r²SCAN without spin–orbit coupling or phonons, as the bare bands' conductivity masses, averaged over each edge's carriers at 300 K", "program": "The DFT code and BoltzTraP2 26.3.1", "known_error": "We have no test on bands as narrow as its holes', whose masses depend strongly on the functional, and whose real carriers often hop as small polarons, while in our tests the electrons' masses of 12 semiconductors were 8% off HSE06's."}, "notes": ["A carrier's mass is the harmonic mean over directions.", "The distance to the next band is the least at one k-point, among the states within 0.1 eV of the edge.", "A density-of-states mass gives the effective density of states at 300 K, and can lie under the conductivity mass where a band isn't parabolic.", "Values are capped at 50 mₑ. A heavier mass is only rough, and the interpolation's noise can make it far too light.", "Coordinates of k are in the reciprocal axes of the conventional cell.", "The remaining notes are on the crystal's structure and ground state.", "The gap in r²SCAN is typically 20 to 30% too narrow, by our tests."], "caution": "Some of these results are doubtful; see the notes after them.", "values": {"electron_mass_mₑ": 0.92, "electron_masses_by_direction_mₑ": {"at 14° from c": 0.87, "across that direction": 0.95}, "electron_density_of_states_mass_mₑ": 0.87, "effective_density_of_conduction_states_at_300_K_per_cm3": 2.1e+19, "conduction_bottom_at": "Γ", "distance_to_the_next_conduction_band_eV": 0.28, "hole_mass_mₑ": "over 50", "hole_masses_by_direction_mₑ": {"along b": "over 50", "at 3° from [10−1]": "over 50", "at 7° from [101]": "over 50"}, "hole_density_of_states_mass_mₑ": 32, "effective_density_of_valence_states_at_300_K_per_cm3": 4.6e+21, "valence_top_at": "zone-boundary point k = (0.5, 0.5, 0)", "distance_to_the_next_valence_band_eV": 0.0}, "structure": {"cell": {"a": 13.617, "b": 6.647, "c": 11.465, "beta": 107.22}, "sites": [["Rb", "4e", 0.1402, 0.0032, 0.4033], ["Rb", "4e", 0.3588, 0.0198, 0.1587], ["H", "4e", 0.0799, 0.0053, 0.8302], ["H", "4e", 0.1067, 0.7448, 0.1371], ["H", "4e", 0.1369, 0.206, 0.1349], ["H", "4e", 0.3602, 0.2412, 0.4143], ["H", "4e", 0.3951, 0.5633, 0.1369], ["H", "4e", 0.4229, 0.6778, 0.4051], ["Te", "2a", 0, 0, 0], ["Te", "2d", 0.5, 0, 0.5], ["S", "4e", 0.252, 0.5108, 0.2671], ["O", "4e", 0.0334, 0.5872, 0.3559], ["O", "4e", 0.0415, 0.7382, 0.0693], ["O", "4e", 0.1358, 0.1112, 0.0682], ["O", "4e", 0.1634, 0.1242, 0.763], ["O", "4e", 0.2176, 0.7225, 0.2489], ["O", "4e", 0.2962, 0.0529, 0.6697], ["O", "4e", 0.33, 0.0078, 0.8893], ["O", "4e", 0.3624, 0.0926, 0.4182], ["O", "4e", 0.4502, 0.6416, 0.1173], ["O", "4e", 0.4779, 0.7327, 0.8956]], "relaxed_in": "r²SCAN", "starting_structure": "a calculated one from the Materials Project"}, "ground_state": {"method": "r²SCAN", "program": "dft", "energy_above_hull_meV_per_atom": 0, "magnetic_order": "none"}, "notes_on_the_results": {"notes": ["Holes, whose edge lies at the zone-boundary point k = (0.5, 0.5, 0): 71 mₑ along b, 400 at 3° from [10−1] and 690 at 7° from [101], with a harmonic mean of 170. Their density-of-states mass, with all bands and valleys, is 32.2 mₑ. Two bands meet at the edge, to within 5 meV.", "A check of the slopes at some points suggests that the interpolation makes the holes about 9% too heavy.", "The remaining notes are on the crystal's structure and ground state.", "Learned potentials relaxed some other structures of this formula and put them higher, and DFT didn't calculate them, so one may still be lower."]}, "run_times": {"this_property": ["r²SCAN single point with band energies, 5 runs (80 atoms, 12 k-points): from 20 s (bands at 18 k-points) to 3.6 min (bands at 320 k-points) on 16 vCPUs (AMD EPYC), summing to 9.6 min.", "BoltzTraP2, band interpolation and Boltzmann transport (80 atoms, 15 bands, 263 irreducible k-points): 3 s on 4 vCPUs (AMD EPYC).", "Together these used 2.6 vCPU-hours."]}}